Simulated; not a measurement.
{"series": "Core levels after adsorption of the compounds MCl4 on Mo(110), with half a layer of O in threefold hollows (2×1)", "what_changes": "the central atom M", "about": "These values are gathered from the members' own records, and the series may have further members that aren't given here. A pair of members is compared in the methods that have both. The methods disagree on it if two put it in opposite orders, each by more than any stated margin, and it's otherwise too close to tell if one is within that margin. Signs are counted likewise. A percentage is null where the mean size is within the margin. Agreement between methods doesn't show that they're right.", "quantities": [{"quantity": "shift of the named atom's line from the free molecule's, in eV", "methods_and_checks": ["Plane-wave PAW DFT in VASP 6.6.1, as the difference of total energies with and without a core hole, corrected on a surface for the hole's periodic images. Each functional takes the same structure, which r²SCAN+rVV10 in our DFT code relaxed, mostly from a learned potential's proposal. Each element's binding energies are tied to one measured line, so the functionals' agreement on their size shows little, and it's their changes between members that test them. The runs have a frozen core, and on our test molecules r²SCAN's 2p shifts of Al, Si, P and S were on average 6 to 7% larger than all-electron PySCF's, by up to 0.6 eV, and some metals' were off by as large a share or more. A small shift whose initial- and final-state parts nearly cancel can be off by a larger one. A member with unlike atoms of an element gives the sort that its note names. Unless the quantity names an element, that atom can be of another element from one member to the next, as the one that binds comes first. Outside metals each face has its own zero, its vacuum level, so a change of binding energy between faces includes that of their potentials, and spectra wouldn't show it as it stands. Members can differ in their site and coverage, and their own records have the known errors."], "members": [{"member": "TiCl4", "note": "2p3/2 of Ti in TiCl4, bonded to 4 Cl, and to 2 O of the surface; counted from free TiCl4's Ti bonded to 4 Cl; its own record has a doubt; its sort is unchecked against measurements. The runs have no spin, and for such a Ti cases with and without spin compare poorly.", "RPBE": -4.01, "PBEsol": -3.73}, {"member": "HfCl4", "note": "4f7/2 of Hf in HfCl4, bonded to 4 Cl, and to 2 O of the surface; counted from free HfCl4's Hf bonded to 4 Cl; its sort is unchecked against measurements", "r²SCAN": -2.42, "RPBE": -2.5, "PBEsol": -2.37}]}, {"quantity": "Cl 2p3/2 binding energy from the Fermi level, in eV", "methods_and_checks": ["Plane-wave PAW DFT in VASP 6.6.1, as the difference of total energies with and without a core hole, corrected on a surface for the hole's periodic images. Each functional takes the same structure, which r²SCAN+rVV10 in our DFT code relaxed, mostly from a learned potential's proposal. Each element's binding energies are tied to one measured line, so the functionals' agreement on their size shows little, and it's their changes between members that test them. The runs have a frozen core, and on our test molecules r²SCAN's 2p shifts of Al, Si, P and S were on average 6 to 7% larger than all-electron PySCF's, by up to 0.6 eV, and some metals' were off by as large a share or more. A small shift whose initial- and final-state parts nearly cancel can be off by a larger one. A member with unlike atoms of an element gives the sort that its note names. Unless the quantity names an element, that atom can be of another element from one member to the next, as the one that binds comes first. Outside metals each face has its own zero, its vacuum level, so a change of binding energy between faces includes that of their potentials, and spectra wouldn't show it as it stands. Members can differ in their site and coverage, and their own records have the known errors."], "members": [{"member": "TiCl4", "note": "2p3/2 of Cl in TiCl4, bonded to Ti, and to 3 Mo of the surface; its own record has a doubt; its sort is unchecked against measurements", "r²SCAN": 199.07, "RPBE": 199.07, "PBEsol": 199.12}, {"member": "HfCl4", "note": "2p3/2 of Cl in HfCl4, bonded to Hf, and to 2 Mo of the surface; its sort is unchecked against measurements", "r²SCAN": 198.94, "RPBE": 198.94, "PBEsol": 198.96}], "agreement": {"margin": 0.1, "all methods": {"on_each_member's_sign": {"agree": 2, "disagree": 0}, "on_each_pair's_order": {"agree": 1, "disagree": 0}}, "RPBE against r²SCAN": {"on_each_member's_sign": {"agree": 2, "disagree": 0}, "on_each_pair's_order": {"agree": 1, "disagree": 0}, "mean_difference": 0.0, "mean_absolute_difference_as_percent_of_the_mean_size": 0.0, "mean_absolute_difference_in_changes_between_members_as_percent_of_their_mean_size": 0.0}, "PBEsol against r²SCAN": {"on_each_member's_sign": {"agree": 2, "disagree": 0}, "on_each_pair's_order": {"agree": 1, "disagree": 0}, "mean_difference": 0.035, "mean_absolute_difference_as_percent_of_the_mean_size": 0.0, "mean_absolute_difference_in_changes_between_members_as_percent_of_their_mean_size": 23.1}}}, {"quantity": "shift from the substrate's own line, of a surface atom that the species has changed, in eV", "methods_and_checks": ["Plane-wave PAW DFT in VASP 6.6.1, as the difference of total energies with and without a core hole, corrected on a surface for the hole's periodic images. Each functional takes the same structure, which r²SCAN+rVV10 in our DFT code relaxed, mostly from a learned potential's proposal. Each element's binding energies are tied to one measured line, so the functionals' agreement on their size shows little, and it's their changes between members that test them. The runs have a frozen core, and on our test molecules r²SCAN's 2p shifts of Al, Si, P and S were on average 6 to 7% larger than all-electron PySCF's, by up to 0.6 eV, and some metals' were off by as large a share or more. A small shift whose initial- and final-state parts nearly cancel can be off by a larger one. A member with unlike atoms of an element gives the sort that its note names. Unless the quantity names an element, that atom can be of another element from one member to the next, as the one that binds comes first. Outside metals each face has its own zero, its vacuum level, so a change of binding energy between faces includes that of their potentials, and spectra wouldn't show it as it stands. Members can differ in their site and coverage, and their own records have the known errors."], "members": [{"member": "TiCl4", "note": "3d5/2 of surface Mo bonded to O and 10 Mo, and to Cl of the species; its own record has a doubt; its sort is unchecked against measurements", "r²SCAN": 0.19, "RPBE": 0.15, "PBEsol": 0.15}, {"member": "HfCl4", "note": "3d5/2 of surface Mo bonded to O and 10 Mo, and to Cl of the species; its sort is unchecked against measurements", "r²SCAN": 0.1, "RPBE": 0.07, "PBEsol": 0.08}], "agreement": {"margin": 0.1, "all methods": {"on_each_member's_sign": {"agree": 1, "disagree": 0, "too_close_to_tell": 1}, "on_each_pair's_order": {"agree": 0, "disagree": 0, "too_close_to_tell": 1}}, "RPBE against r²SCAN": {"on_each_member's_sign": {"agree": 1, "disagree": 0, "too_close_to_tell": 1}, "on_each_pair's_order": {"agree": 0, "disagree": 0, "too_close_to_tell": 1}, "mean_difference": -0.035, "mean_absolute_difference_as_percent_of_the_mean_size": 24.1, "mean_absolute_difference_in_changes_between_members_as_percent_of_their_mean_size": null}, "PBEsol against r²SCAN": {"on_each_member's_sign": {"agree": 1, "disagree": 0, "too_close_to_tell": 1}, "on_each_pair's_order": {"agree": 0, "disagree": 0, "too_close_to_tell": 1}, "mean_difference": -0.03, "mean_absolute_difference_as_percent_of_the_mean_size": 20.7, "mean_absolute_difference_in_changes_between_members_as_percent_of_their_mean_size": null}}}]}